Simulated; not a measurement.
{"material": "amorphous Ni₅₆W₄₄", "family": "amorphous metals", "design": {"base": "Ni", "second": "W", "second_percent": 44, "third": null, "third_percent": 0, "fourth": null, "fourth_percent": 0}, "nominal_atomic_percent": {"Ni": 56.0, "W": 44.0}, "method": "One cell of this glass, which learned potentials quenched from the melt and DFT then relaxed. One cell's values scatter about the glass's. So fast a quench leaves more disorder than a real glass has, and the composition may really crystallise or unmix. VASP then calculated the cells in r²SCAN at one k-point, without spin. A cell counts as relaxed if no force is over 0.15 eV/Å. For the moduli, our DFT code relaxed the atoms of this cell further, to a tolerance of 0.01 eV/Å, in r²SCAN at one k-point, at VASP's volume and with spin treated as in VASP. No atom moved by more than 0.06 Å. Our DFT code then relaxed the atoms again under each of six strains, at ±1%. A cell gives no moduli if an atom then moves by over 0.15 Å. One k-point is coarse for a metal, so a finer mesh could move the moduli either way. The moduli are Voigt's averages, an upper bound. Neighbours are counted within the mean of their solid-angle shells, and their means are over the atoms. The mean bond length averages each kind of bond's median. The formation energy is from the elements' crystals and molecules, whose runs had their own cutoff and k-meshes, with no correction.", "check_against_measurements": {"summary": "Against measurements on amorphous metals, this method's mean error, and its root-mean-square error in a change, were: density 3% high and 9% (31 cases); Young's modulus 9% low and 17% (58 cases, and 2 with no value). Over amorphous materials of all sorts, they were 1% high and 2% for 50 bond lengths, and 1% high and 13% for 53 coordination numbers. No formation energy or thermal conductivity was compared. Magnetisations were compared almost only for alloys rich in Fe, Co and Ni. The spins start parallel, so a dilute alloy can keep a moment here and really be no ferromagnet, as Co₄₅Y₅₅ did, with 0.12 T. Moduli for which DFT relaxed the atoms under strain, as here, weren't compared with measurements. In those that were, a learned potential proposed how the atoms shift, which relaxes them less fully, and so gives stiffer values. So this record's method is probably further below measured moduli, on average, than that comparison shows.", "properties": {"density": {"bar": "missed, with an error in a change of 9%, against a bar of 5.5% and 80% for predicting no change", "least_change_taken_as_resolved": "10%"}, "Young's modulus": {"bar": "unchecked", "least_change_taken_as_resolved": "22%"}}}, "atoms_in_the_cell": {"Ni": 56, "W": 44}, "density_g_per_cm3": 14.578, "youngs_modulus_gpa": 185.645, "mean_coordination": 12.4, "mean_bond_length_angstrom": 2.635, "formation_energy_ev_per_atom": 0.17, "bulk_modulus_gpa": 263.796, "shear_modulus_gpa": 67.131, "failures": [], "structure_from_the_learned_potential": {"cubic_cell_side_angstrom": 10.902, "positions_angstrom": {"Ni": [[5.12, 8.879, 5.04], [5.728, 10.285, 0.815], [4.381, 9.267, 7.564], [4.777, 2.182, 6.677], [6.642, 8.545, 7.279], [2.311, 1.742, 6.707], [3.162, 3.178, 8.298], [2.805, 4.793, 0.887], [7.041, 4.584, 3.267], [9.841, 2.457, 2.421], [6.732, 5.999, 1.484], [9.859, 8.251, 9.777], [0.734, 2.016, 0.596], [4.061, 4.919, 9.766], [2.438, 7.887, 8.034], [10.266, 3.837, 10.065], [0.816, 7.637, 6.19], [10.191, 0.121, 1.621], [2.74, 4.176, 5.866], [7.506, 7.896, 9.329], [0.15, 9.063, 7.946], [10.464, 6.752, 2.391], [9.234, 4.545, 7.856], [8.385, 0.862, 6.488], [1.382, 0.063, 5.181], [1.95, 7.069, 1.708], [1.328, 8.737, 10.153], [3.877, 0.051, 5.914], [9.387, 2.133, 8.469], [5.38, 2.946, 9.096], [1.614, 4.28, 9.873], [9.085, 4.928, 1.172], [5.744, 6.68, 6.155], [9.221, 9.187, 3.12], [10.684, 8.805, 1.113], [7.142, 1.179, 8.81], [2.061, 9.502, 1.54], [4.366, 8.829, 2.039], [6.287, 5.851, 10.155], [7.588, 3.104, 1.592], [5.41, 4.077, 0.638], [2.601, 6.695, 10.144], [2.204, 0.114, 10.572], [6.049, 8.1, 0.215], [2.467, 5.479, 7.903], [2.612, 2.77, 2.161], [9.923, 7.135, 4.701], [6.07, 9.919, 9.295], [3.23, 7.665, 3.699], [8.166, 6.671, 3.21], [2.642, 8.965, 5.761], [3.085, 10.134, 3.693], [1.368, 1.73, 9.147], [7.617, 10.446, 4.661], [0.367, 6.519, 8.512], [7.144, 5.837, 7.953]], "W": [[7.551, 3.696, 9.962], [3.5, 4.849, 3.251], [4.891, 7.195, 8.72], [7.75, 0.617, 2.266], [8.893, 5.942, 9.738], [9.158, 7.36, 7.276], [3.368, 6.648, 5.934], [6.153, 1.581, 0.161], [6.126, 10.897, 6.723], [3.725, 0.506, 1.53], [3.396, 1.929, 4.432], [9.878, 0.713, 4.226], [1.346, 5.973, 4.052], [8.164, 10.062, 10.899], [3.784, 9.084, 10.3], [0.295, 6.315, 0.088], [0.698, 3.472, 7.674], [5.576, 6.631, 3.661], [4.377, 6.575, 1.022], [7.177, 3.123, 7.108], [4.927, 4.72, 7.467], [4.251, 0.733, 8.863], [7.926, 5.298, 5.624], [9.125, 1.751, 0.031], [5.318, 2.618, 2.656], [7.492, 2.327, 4.387], [5.419, 0.128, 3.599], [0.804, 8.82, 3.654], [8.54, 7.553, 0.926], [7.625, 8.064, 5.124], [2.158, 10.354, 7.978], [1.276, 0.767, 2.768], [8.604, 10.018, 8.226], [0.649, 4.307, 1.938], [3.372, 2.554, 10.733], [6.77, 8.881, 2.593], [5.321, 4.087, 5.0], [0.057, 5.37, 6.152], [9.614, 2.946, 5.86], [0.005, 0.775, 7.022], [9.609, 4.642, 3.712], [0.966, 2.992, 4.453], [10.687, 10.745, 9.859], [9.911, 9.507, 5.756]]}}, "structure_relaxed_by_dft": {"cubic_cell_side_angstrom": 10.902, "positions_angstrom": {"Ni": [[5.172, 8.917, 5.05], [5.706, 10.307, 0.794], [4.406, 9.283, 7.559], [4.787, 2.159, 6.665], [6.656, 8.542, 7.292], [2.273, 1.749, 6.676], [3.163, 3.125, 8.283], [2.783, 4.809, 0.876], [7.026, 4.566, 3.303], [9.798, 2.453, 2.498], [6.74, 5.977, 1.486], [9.872, 8.235, 9.75], [0.814, 1.926, 0.708], [4.041, 4.908, 9.749], [2.465, 7.903, 7.993], [10.317, 3.834, 10.009], [0.809, 7.666, 6.188], [10.233, 0.092, 1.642], [2.71, 4.162, 5.848], [7.51, 7.862, 9.339], [0.198, 9.072, 7.94], [10.474, 6.739, 2.38], [9.264, 4.513, 7.851], [8.4, 0.819, 6.484], [1.351, 10.862, 5.264], [1.977, 7.142, 1.679], [1.345, 8.751, 10.127], [3.849, 0.054, 5.919], [9.388, 2.106, 8.486], [5.393, 2.948, 9.07], [1.64, 4.324, 9.819], [9.125, 4.832, 1.144], [5.777, 6.695, 6.2], [9.191, 9.209, 3.108], [10.678, 8.781, 1.095], [7.139, 1.161, 8.781], [1.993, 9.57, 1.512], [4.347, 8.83, 2.003], [6.278, 5.821, 10.155], [7.564, 3.106, 1.648], [5.422, 4.067, 0.605], [2.615, 6.716, 10.107], [2.208, 0.164, 10.468], [6.063, 8.098, 0.223], [2.494, 5.475, 7.867], [2.616, 2.793, 2.183], [9.899, 7.17, 4.673], [6.139, 9.899, 9.295], [3.237, 7.732, 3.694], [8.164, 6.66, 3.197], [2.659, 8.932, 5.755], [3.07, 10.142, 3.685], [1.186, 1.829, 9.198], [7.576, 10.433, 4.647], [0.381, 6.518, 8.497], [7.168, 5.81, 7.969]], "W": [[7.576, 3.658, 9.966], [3.467, 4.895, 3.225], [4.899, 7.208, 8.729], [7.77, 0.62, 2.246], [8.906, 5.91, 9.765], [9.168, 7.322, 7.28], [3.43, 6.598, 5.856], [6.193, 1.607, 0.17], [6.126, 0.017, 6.693], [3.663, 0.505, 1.504], [3.399, 1.934, 4.434], [9.857, 0.668, 4.242], [1.35, 6.042, 4.051], [8.167, 10.04, 10.898], [3.78, 9.067, 10.31], [0.326, 6.301, 0.082], [0.716, 3.505, 7.63], [5.595, 6.625, 3.695], [4.386, 6.568, 0.959], [7.232, 3.107, 7.117], [4.929, 4.716, 7.471], [4.345, 0.686, 8.979], [7.903, 5.285, 5.631], [9.206, 1.845, 0.108], [5.244, 2.612, 2.621], [7.343, 2.277, 4.47], [5.371, 0.134, 3.567], [0.777, 8.81, 3.657], [8.559, 7.528, 0.912], [7.612, 8.055, 5.102], [2.218, 10.411, 8.007], [1.278, 0.78, 2.874], [8.63, 9.966, 8.225], [0.641, 4.3, 1.94], [3.365, 2.57, 10.74], [6.753, 8.876, 2.567], [5.286, 4.131, 5.006], [0.003, 5.399, 6.123], [9.613, 2.919, 5.814], [10.883, 0.755, 7.105], [9.617, 4.673, 3.715], [0.95, 3.06, 4.415], [10.629, 10.745, 9.902], [9.871, 9.493, 5.78]]}}, "run_times": ["tight r²SCAN relaxation in our DFT code, 6 runs (100 atoms): 36 to 77 s each on 16 vCPUs (AMD EPYC, Intel Xeon).", "r²SCAN relaxations in our DFT code at a strain of each sign, 21 runs (100 atoms): 46 to 179 s each on 16 vCPUs (AMD EPYC, Intel Xeon)."]}